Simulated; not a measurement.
{"formula": "BaSr4Ir", "space_group": "C2/m", "property": "relaxed structure and formation energy", "method": {"name": "r²SCAN", "program": "our DFT code", "known_error": "On alloys and other crystals with few anions or none in our tests, it missed measured formation enthalpies by 0.05 eV per atom and volumes by 1.5% on average. Its competing phases and elements may have used any of our builds. Put on one zero, their energies agreed within 0.13 meV per atom in nine of ten, but about one magnetic run in fifty ended in another state."}, "notes": ["A learned potential took the relaxation's first steps, and DFT finished it. No distortion of lower symmetry was looked for, except any that an order of spins or orbitals brings, so the crystal may be unstable against one.", "The values with spin–orbit coupling rest on a further run, with no atom moved and the spins started along c. All the others leave it out. In our tests on six compounds, our DFT code and VASP differed by 0.01 eV per atom on average in the coupling's effect on the formation energy.", "The hull is built from a list of measured and predicted phases of these elements, in the same method. Most of those were relaxed by a learned potential and then loosely by DFT, which in a few left the potential's cell as it was.", "In our tests the cohesive energies of 22 transition metals missed by 0.4 eV per atom on average, and a compound carries its elements' errors in proportion.", "The states at the Fermi level are averaged over about 0.1 eV.", "A label such as Sr1 counts that element's sites, in the structure's order.", "The formation energy is relative to bcc Ba, fcc Sr (ferromagnetic in r²SCAN, unlike the real metal; the moments lower that metal by about 8 meV per Sr atom) and fcc Ir.", "Our list of phases has no other structure of this formula, so none was compared.", "r²SCAN can give a metal moments that are too large, or that the real one lacks, and can choose the wrong order."], "caution": "Some of these results are doubtful; see the notes after them.", "values": {"formation_energy_eV_per_atom": -0.094, "energy_above_hull_meV_per_atom": 82, "cohesive_energy_eV_per_atom": 2.82, "band_gap_eV": 0.0, "states_at_fermi_level_per_eV_per_atom": 0.62, "unenhanced_sommerfeld_coefficient_mJ_per_K2_per_mol_of_atoms": 1.47, "density_g_per_cm3": 3.91, "volume_Å3_per_atom": 48.12, "magnetic_order": "ferromagnetic", "kind_of_order_is_decided_in_this_method": false, "net_moment_μB_per_formula_unit": 0.67, "formation_energy_with_spin_orbit_eV_per_atom": -0.082, "band_gap_with_spin_orbit_eV": 0.0, "states_at_fermi_level_with_spin_orbit_per_eV_per_atom": 0.64, "dimensions_of_bonding": 3, "is_polar": false, "nearest_neighbours_Å": {"Ir–Ir": 2.58, "Sr–Ir": 2.9, "Ba–Sr": 4.27}, "neighbours": {"Ba": "12 Sr at 4.27 to 4.59 Å [anticuboctahedron]", "Sr1": "2 Ir at 3.09 Å (104° apart), 7 Sr at 3.80 to 4.32 Å and 2 Ba at 4.47 Å", "Sr2": "1 Ir at 3.27 Å, 4 Sr (2 at 3.91 and 2 at 3.95 Å) and 4 Ba (2 at 4.27, 1 at 4.30 and 1 at 4.37 Å)", "Sr3": "2 Ir at 2.90 and 3.34 Å (48° apart), 6 Sr at 3.85 to 4.34 Å and 3 Ba (1 at 4.36, 1 at 4.53 and 1 at 4.59 Å)", "Ir": "1 Ir at 2.58 Å and 7 Sr at 2.90 to 3.34 Å"}, "lowest_mixture_of_other_formulas": [{"formula": "Sr6Ir", "space_group": "Pnma", "share_of_atoms": 0.739, "formation_energy_eV_per_atom": -0.158, "structure_is_from": "Alexandria"}, {"formula": "Ba6Ir", "space_group": "Pnma", "share_of_atoms": 0.194, "formation_energy_eV_per_atom": -0.181, "structure_is_from": "Alexandria"}, {"formula": "SrIr", "space_group": "P6_3/mmc", "share_of_atoms": 0.067, "formation_energy_eV_per_atom": -0.361, "structure_is_by_analogy": true}], "energy_above_that_mixture_meV_per_atom": 82}, "structure": {"cell": {"a": 19.897, "b": 8.416, "c": 7.136, "beta": 104.86}, "sites": [["Ba", "4i", 0.1985, 0, 0.1744], ["Sr", "4g", 0, 0.2741, 0], ["Sr", "4i", 0.3263, 0, 0.7716], ["Sr", "8j", 0.1027, 0.2576, 0.6112], ["Ir", "4i", 0.4737, 0, 0.6472]], "relaxed_in": "r²SCAN", "before_relaxation": {"source": "a calculated one from the Alexandria database", "space_group": "C2/m", "cell": {"a": 19.635, "b": 8.372, "c": 7.123, "beta": 105.03}, "sites": [["Ba", "4i", 0.1969, 0, 0.1769], ["Sr", "4g", 0, 0.2712, 0], ["Sr", "4i", 0.3248, 0, 0.7725], ["Sr", "8j", 0.1044, 0.2549, 0.6125], ["Ir", "4i", 0.4728, 0, 0.6488]]}}, "notes_on_the_results": {"notes": ["A rougher run with slight opposed spins ended close enough in energy to parallel spins that those may not be the lowest, so the kind of order isn't decided."]}, "run_times": {"relaxation_and_ground_state": ["The learned potential PET-MAD, first guess at the structure, which DFT may not use (12 atoms): 12 s on 4 vCPUs (Intel Xeon).", "Our DFT code, r²SCAN single point, 2 runs (12 atoms): 10 s (60 k-points, light settings) and 39 s (16 k-points, spin-polarised) on 4 vCPUs.", "Our DFT code, r²SCAN single point, 9 runs (spin-polarised, light settings): from 21 s (12 atoms, 60 k-points) to 98 s (24 atoms, 36 k-points) on 16 vCPUs, summing to 7.1 min.", "Our DFT code, r²SCAN relaxation, 4 runs (12 atoms): from 26 s (160 k-points, 2 steps) to 4.1 min (75 k-points, spin-polarised, 7 steps) on 16 vCPUs (Intel Xeon), summing to 6.8 min.", "Our DFT code, r²SCAN single point with band energies (12 atoms, 160 k-points, bands at 114 k-points, spin-polarised): 70 s on 16 vCPUs (Intel Xeon).", "Our DFT code, r²SCAN single point with density of states (12 atoms, 32 k-points, 256-point k-mesh for the density of states, spin-polarised): 25 s on 16 vCPUs (AMD EPYC).", "Our DFT code, r²SCAN+SOC single point with density of states (12 atoms, 32 k-points, 256-point k-mesh for the density of states): 3.9 min on 16 vCPUs (Intel Xeon).", "Together these used 5.2 vCPU-hours."]}}